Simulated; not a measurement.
{"formula": "BaMnPF", "space_group": "P4/nmm", "property": "magnetic ordering temperature, exchange couplings and magnons", "method": {"name": "r²SCAN linear response, with a classical Monte Carlo", "program": "The DFT code and UppASD 6.0.2"}, "notes": ["The spins are turned slightly, with all the electrons free to relax, and the energy is mapped on E = −Σ J e·e over pairs of unit vectors, so a positive J favours parallel spins.", "The Curie–Weiss temperature is much rougher than an ordering temperature, and can have the wrong sign where couplings compete.", "A coupling's neighbours are the number of such pairs that an atom of its first site has, on average.", "With the same couplings, quantum spins S would have mean-field and Curie–Weiss temperatures (S + 1)/S times as large as these classical ones.", "The remaining notes are on the crystal's structure and ground state.", "r²SCAN can choose the wrong magnetic order, or give one to a crystal that really has none."], "caution": "Some of these results are doubtful; see the notes after them.", "structure": {"origin_choice": 2, "cell": {"a": 4.166, "c": 9.522}, "sites": [["Ba", "2c", 0.25, 0.25, 0.3329], ["Mn", "2a", 0.75, 0.25, 0], ["P", "2c", 0.25, 0.25, 0.8593], ["F", "2b", 0.75, 0.25, 0.5]], "relaxed_in": "r²SCAN", "starting_structure": "a measured one from the Crystallography Open Database"}, "values": {"neel_temperature_K": 229, "mean_field_temperature_K": 1070, "curie_weiss_temperature_K": -2570, "model_keeps_the_order": true, "magnon_bandwidth_meV": 126, "fastest_magnon_speed_km_per_s": 32, "mean_spins_with_what_they_induce_μB": {"Mn": 4.49}, "chief_couplings": [{"pair": "Mn–Mn", "distance_Å": 2.95, "neighbours": 4, "spins": "opposed", "J_meV": -116.3}, {"pair": "Mn–Mn", "distance_Å": 4.17, "neighbours": 4, "spins": "parallel", "J_meV": -49.3}, {"pair": "Mn–Mn", "distance_Å": 6.59, "neighbours": 8, "spins": "opposed", "J_meV": -0.8}]}, "ground_state": {"method": "r²SCAN", "program": "dft", "energy_above_hull_meV_per_atom": 0, "magnetic_order": "antiferromagnetic"}, "notes_on_the_results": {"notes": ["In this calculation it is an insulator.", "All of one atom's couplings add up to: Mn +278 meV. In such a sum each counts as positive where it favours this order. The model fades them out between 7 and 14 Å, and each sum is of the faded ones, though the chief couplings are given whole. In the model, parallel spins lie 471 meV per spin above this order, with the structure held.", "This order isn't quite stable in the model, but cooling it in UppASD finds nothing that is lower by a thousandth of its energy.", "In one direction its order has next to no stiffness, since its layers or chains are hardly coupled or since couplings cancel, and a lone layer or chain of such spins never quite orders. So the Monte Carlo's figure is only an estimate: the temperature at which the order spreads across the finite sample that was simulated, or across one of its layers. Whether and where the real crystal orders would depend on its anisotropy and on quantum fluctuations, which are left out. Couplings that oppose this order cancel 42% of those that favour it. The Monte Carlo's figure is sensitive to errors in that share.", "The magnons are from linear spin-wave theory without anisotropy. The long waves' speed in the slowest direction couldn't be settled.", "The response is on a k-mesh of 147 points, with a smearing of 0.05 eV.", "For Cr, Mn, Fe and Ni, r²SCAN's couplings are usually too strong (judging by Alaei et al., arXiv:2504.15764). Classical spins order too low, which partly hides that in the temperature.", "The remaining notes are on the crystal's structure and ground state.", "Without a U, the gap in r²SCAN of a compound with moments on an open d shell can be several times too narrow."]}, "run_times": {"this_property": ["r²SCAN single point (8 atoms, 100 k-points, spin-polarised, light settings): 42 s on 4 vCPUs (Intel Xeon).", "r²SCAN single point with exchange couplings (8 atoms, 147 k-points, spin-polarised): 6.1 min on 4 vCPUs (Intel Xeon).", "UppASD, classical Heisenberg Monte Carlo temperature scan with the model's ground state and spin waves (2 spins and 142 couplings per cell, supercells of some thousands of spins): 3.3 min on 2 vCPUs (AMD EPYC).", "UppASD, classical Heisenberg Monte Carlo temperature scan with the model's ground state and spin waves, repeated with runs 16 times as long (2 spins and 142 couplings per cell, supercells of some thousands of spins): 38 min on 4 vCPUs (AMD EPYC).", "Together these used 3.1 vCPU-hours."]}}